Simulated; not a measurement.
{"formula": "BaMgTe2", "space_group": "Pnma", "property": "point defect", "of": {"defect": "N on Te's site", "site": ["Te", "4c", 0.1259, 0.25, 0.7535]}, "method": {"name": "HSE06 supercell at one k-point, with the atoms held where r²SCAN+rVV10 left them after a search in PBEsol, and corrected for its size", "program": "VASP 6.6.1, with our DFT code for the band gap and the permittivities, and pydefect 0.10.1 for the correction", "known_error": "Only two deep acceptors' levels were checked, which were 0.06 and 0.13 eV deeper than measured; it binds localised holes less deeply than our study in r²SCAN, by up to 2 eV in the widest gaps."}, "notes": ["Charges from +1 to −1 were calculated, in a supercell of 64 atoms whose images lie 12.2 Å apart. There, at one mean-value k-point, away from Γ, VASP relaxed eleven defect structures with PBEsol, and then, with r²SCAN+rVV10, the best at each charge that the defect held. A relaxation stops, often at its first step in the second functional, once it is predicted to gain under 4 meV more in the first or 8 meV in the second, and that gain is counted. One that runs out of steps may have up to 50 meV left. The size correction (after Kumagai and Oba) uses a static permittivity of 11 to 25 by axis. Of two sites it is on the one that is lowest at a charge of −1, by 0.15 eV in PBEsol. Its other charges were started only there, and on another site its levels may differ.", "The remaining notes are on the crystal's structure and ground state.", "The gap in r²SCAN+rVV10 is typically 20 to 30% too narrow, by our tests.", "With spin–orbit coupling a gap in r²SCAN+rVV10 is usually too narrow, so it needn't be nearer the real one than the gap without."], "caution": "Some of these results are doubtful; see the notes after them.", "values": {"host_band_gap_eV": 1.95, "stable_charges": [1, -1], "further_charges_may_be_stable": true, "transition_levels": [{"charges": "+1/-1", "above_valence_band_eV": 0.42, "below_conduction_band_eV": 1.53}]}, "structure": {"cell": {"a": 8.009, "b": 4.632, "c": 14.987}, "sites": [["Ba", "4c", 0.1248, 0.25, 0.1408], ["Mg", "4c", 0.4112, 0.25, 0.8927], ["Te", "4c", 0.1259, 0.25, 0.7535], ["Te", "4c", 0.2201, 0.25, 0.4765]], "relaxed_in": "r²SCAN+rVV10", "starting_structure": "a calculated one from the Alexandria database"}, "ground_state": {"method": "r²SCAN+rVV10", "program": "our DFT code", "energy_above_hull_meV_per_atom": 37, "magnetic_order": "none"}, "notes_on_the_results": {"notes": ["VASP then ran HSE06 on three of the defect's structures and on the perfect cell, with the atoms held. Those are the states that were stable in r²SCAN or might become so, and the hybrid hasn't tested any other charge. The valence-band top is the perfect cell's highest level, moved by r²SCAN's step from its k-point to the true top, and the gap of 1.9 eV is HSE06's by our DFT code. These values leave out spin–orbit coupling, which narrows the ground state's gap by 0.12 eV.", "As the Fermi level rises through the gap, the defect's charge goes from +1 to −1. (+1/−1) lies 0.42 eV above the valence-band top and 1.53 eV below the conduction-band bottom. It takes more than one electron at once, but there the charge 0 lies 0.09 eV higher, so near that a negative U isn't shown.", "Counting from the valence-band top, the study from r²SCAN+rVV10's energies, in the same gap, has (+1/0) unsettled at 0.12 eV; (0/−1) at 0.42 eV. That study's energy at a charge of 0 isn't plain r²SCAN's, whose self-interaction tends to spread a carrier. The trapped hole's energy is taken from its orbital, as calculated in the same structure without that carrier.", "At a charge of −1, it has 2 Mg at 2.00 Å and 2 Ba at 2.77 Å, where Te had 2 Mg at 2.79 to 3.09 Å and 4 Ba at 3.45 to 3.49 Å (of which 2 Ba are now 3.71 to 3.74 Å away), and lies 0.5 Å off the site, and one Mg atom has moved 1.4 Å towards the defect's site. At a charge of +1, it has 1 Mg at 2.02 Å, 1 Te at 2.13 Å and 2 Ba at 2.62 Å, where Te had 2 Mg at 2.79 to 3.09 Å and 4 Ba at 3.45 to 3.49 Å (of which 2 Ba are now 5.38 Å away and 1 Mg is now 5.09 Å away), and lies 2.4 Å off the site.", "With self-interaction taken out, the study in r²SCAN traps a hole 0.42 eV from the valence-band top, at a charge of 0. Methods can differ by half an eV or more on such a carrier, even on one structure.", "At a charge of +1 it has moved so far that it is really an interstitial beside a vacancy. Only the nearest neighbours are listed, so longer bonds may be left out."]}, "run_times": {"this_property": ["Our DFT code, r²SCAN single point, 2 runs (16 atoms): 25 s (24 k-points) and 34 s (72 k-points) on 4 vCPUs (Intel Xeon).", "Our DFT code, r²SCAN single point with band energies (16 atoms, 24 k-points, bands at 86 k-points): 40 s on 4 vCPUs (Intel Xeon 6975P-C).", "Our DFT code, r²SCAN single point with band energies (16 atoms, 24 k-points, bands at 7 k-points): 5 s on 16 vCPUs (AMD EPYC).", "Our DFT code, HSE06 single point (16 atoms, 30 k-points): 90 s on 32 vCPUs (AMD EPYC).", "Our DFT code, r²SCAN single point with band energies (16 atoms, 32 k-points, bands at 4 k-points): 21 s on 4 vCPUs (AMD EPYC).", "Our DFT code, r²SCAN DFPT Γ-point phonons, permittivity and Born charges with their ground state (16 atoms, 30 k-points, further k-points of its own for the field's response): 86 s on 16 vCPUs (AMD EPYC).", "pydefect, finite-size charge corrections, 18 runs: 2 to 5 s each on 4 vCPUs, summing to 47 s.", "Its runs, timed or not, include those on the perfect crystal, and the semilocal search for the defect's structures."]}}